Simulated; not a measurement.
{"formula": "BiVO4", "space_group": "I4_1/a", "property": "relaxed structure and ground state", "method": {"name": "revPBE+D3", "program": "dft", "in_general": "The crystal is relaxed with density functional theory in a plane-wave PAW code, using revPBE+D3, with spin. That is revPBE, a GGA functional, with the D3(BJ) correction for dispersion forces. DFT starts from a learned potential's guess (PET-MAD or PET-OMat) where that lies near the starting structure, and from the starting structure too where the guess goes far. A few collinear magnetic orders are tried wherever a moment survives, and the relaxation keeps the starting symmetry unless such an order lowers it. All this is at 0 K, for perfectly ordered crystals, without zero-point energy, spin–orbit coupling or a Hubbard U.", "caveats": ["Spin–orbit coupling, which is left out, may narrow this gap. In our tests on 266 insulators with bismuth, pooled over methods from PBE and r²SCAN to hybrids and G₀W₀, it took 0.45 eV off the gap in the median, and up to 1.7."]}, "structure": {"origin_choice": 2, "cell": {"a": 5.134, "c": 11.681}, "sites": [["Bi", "4a", 0, 0.25, 0.125], ["V", "4b", 0, 0.25, 0.625], ["O", "16f", 0.1396, -0.0004, 0.2961]], "relaxed_in": "revPBE+D3", "starting_structure": "a calculated one from the Materials Project", "before_relaxation": {"space_group": "I4_1/a", "origin_choice": 2, "cell": {"a": 5.122, "c": 11.592}, "sites": [["Bi", "4a", 0, 0.25, 0.125], ["V", "4b", 0, 0.25, 0.625], ["O", "16f", 0.141, 0, 0.2959]]}}, "values": {"volume_Å3_per_atom": 12.83, "density_g_per_cm3": 6.99, "formation_energy_eV_per_atom": -1.882, "band_gap_eV": 2.15, "least_direct_gap_eV": 2.21, "magnetic_order": "none"}, "measured": ["Measured at 295 K, in space group C2/c: a = 7.247 Å, b = 11.697 Å, c = 5.090 Å and β = 134.22° (Sleight et al., Materials Research Bulletin, 1979; COD 9013437). The relaxed volume is 0.4% smaller. The relaxed crystal is more symmetric than the measured one: its cell's shape differs by strains of up to 1.1%, and its atoms are displaced by up to 0.10 Å."], "notes_on_the_results": {"notes": ["Relaxed BiVO₄: space group I4_1/a, 12 atoms in the primitive cell, 12.83 Å³ per atom, 6.99 g/cm³", "Neighbours: Bi has 8 O (4 at 2.43 and 4 at 2.48 Å) [BiO₈ triangular dodecahedron]. V has 4 O at 1.73 Å [VO₄ tetrahedron, angles 106 to 116°]. O has 1 V at 1.73 Å and 2 Bi at 2.43 and 2.48 Å. The shortest Bi–V distance is 3.63 Å, Bi–Bi 3.89 Å and V–V 3.89 Å.", "Formation energy: −1.882 eV per atom, from rhombohedral Bi (space group R-3m), bcc V (space group Im-3m) and O₂ molecules.", "Magnetism: no moments survive from a start with parallel spins.", "Band gap (revPBE+D3): 2.15 eV, indirect, from a point near k = (0.31, 0.36, 0) to a point near k = (0.09, 0.5, 0). The least direct gap is 2.21 eV, at a point near k = (0.11, 0.46, 0). Spin–orbit coupling, which is left out, may narrow this gap. In our tests on 266 insulators with bismuth, pooled over methods from PBE and r²SCAN to hybrids and G₀W₀, it took 0.45 eV off the gap in the median, and up to 1.7. Here k is in the reciprocal axes of the conventional cell."]}, "run_times": {"this_calculation": ["The learned potential PET-OMat, first guess at the structure, which DFT may not use (12 atoms): 10 s on 4 vCPUs (AMD EPYC).", "revPBE+D3 single point, 2 runs (12 atoms): 12 s (75 k-points, spin-polarised) and 12 s (256 k-points) on 4 vCPUs (AMD EPYC).", "revPBE+D3 relaxation (12 atoms, 75 k-points, 6 steps): 16 s on 4 vCPUs (Intel Xeon).", "revPBE+D3 single point with band energies, 3 runs (12 atoms, 75 k-points): from 7 s (bands at 45 k-points) to 16 s (bands at 82 k-points) on 4 vCPUs (AMD EPYC), summing to 31 s.", "s-dftd3, D3 dispersion energies at several volumes (12 atoms): 1 s on 4 vCPUs (AMD EPYC).", "Together these used 5.5 vCPU-minutes."]}}